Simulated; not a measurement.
{"formula": "Rb2K2Hg2O", "space_group": "C2/m", "property": "electric field gradients and quadrupole couplings", "method": {"name": "r²SCAN", "program": "dft", "known_error": "These runs use's own PAW data, which differ from the ground state's."}, "notes": ["The gradients are for atoms at rest. Vzz is the tensor's principal value of largest size. A coupling is the size of eQVzz/h, for the isotope's tabulated quadrupole moment Q (Stone, IAEA, INDC(NDS)-0833, 2021).", "Spin–orbit coupling is left out, which can move the gradients at and beside Hg. In our tests it moved some heavy elements' by next to nothing, and Bi's in Bi₂Se₃ by over half.", "We haven't compared a gradient at Hg with measurement, so the known error doesn't cover it."], "caution": "Some of these results are doubtful; see the notes after them.", "values": {"sites": {"Rb": {"Vzz_1e21_V_per_m2": 9.1, "asymmetry": 0.52, "isotope": "87Rb", "quadrupole_coupling_size_MHz": 29.4, "highest_NQR_line_MHz": 15.3}, "K": {"Vzz_1e21_V_per_m2": -5.44, "asymmetry": 0.28, "isotope": "39K", "quadrupole_coupling_size_MHz": 7.93, "highest_NQR_line_MHz": 4.02}, "Hg": {"Vzz_1e21_V_per_m2": 5.5, "asymmetry": 0.84, "Vzz_axis": "at 47° to its shortest bond (to Hg)", "isotope": "201Hg", "quadrupole_coupling_size_MHz": 51.4, "highest_NQR_line_MHz": 28.6}, "O": {"Vzz_1e21_V_per_m2": 0.52, "asymmetry": 0.86, "isotope": "17O", "quadrupole_coupling_size_MHz": 0.32, "highest_NQR_line_MHz": 0.087}}}, "structure": {"cell": {"a": 16.389, "b": 4.216, "c": 7.225, "beta": 93.7}, "sites": [["Rb", "4i", 0.4698, 0, 0.2395], ["K", "4i", 0.1502, 0, 0.1112], ["Hg", "4i", 0.21, 0, 0.6053], ["O", "2a", 0, 0, 0]], "relaxed_in": "r²SCAN", "starting_structure": "a calculated one from the Alexandria database"}, "ground_state": {"method": "r²SCAN", "program": "dft", "energy_above_hull_meV_per_atom": 60, "magnetic_order": "none"}, "notes_on_the_results": {"notes": ["At Hg, a coarser mesh of k-points changes the gradient by 13%.", "At Rb, K and O, a coarser mesh of k-points may change the gradient by up to a quarter, or by 0.04 × 10²¹ V/m² where it is small.", "Where the asymmetry is near 1, Vzz's sign and axis say little."]}, "run_times": {"this_property": ["r²SCAN single point with electric field gradients (7 atoms, 1,600 k-points): 74 s on 4 vCPUs (Intel Xeon).", "r²SCAN single point with electric field gradients on a coarser k-mesh as a check (7 atoms, 756 k-points): 84 s on 4 vCPUs (Intel Xeon).", "Together these used 11 vCPU-minutes."]}}